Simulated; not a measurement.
{"formula": "Ba4Nb4O11", "space_group": "P4/mmm", "property": "Bader charges", "method": {"name": "r²SCAN, with Bader's analysis of the density", "program": "our DFT code", "known_error": "In our tests on over 100 crystals, our DFT code's and VASP's mean charges of an element differed by 0.01 e in the median, and by about 0.3 e at most, in perchlorates, where our DFT code's match a calculation with all the electrons."}, "notes": ["Sites are numbered by element in the order of the structure's list, and are given only where an element's atoms differ by 0.05 e or more.", "A Bader charge is not an oxidation state: in a salt it's usually smaller, and in an alloy it also counts how the atoms share the space.", "Our own script averages the atoms' charges, and gives any maximum of the density on a bond between two like atoms of a non-metal or metalloid to those atoms.", "Electrons between the atoms, as in an electride, count as an atom's unless the density has a maximum there."], "values": {"mean_charges_e": {"Ba": 1.49, "Nb": 2.2, "O": -1.34}, "charges_of_unlike_sites_e": {"Ba1": 1.42, "Ba2": 1.56, "Nb1": 2.46, "Nb2": 1.94, "O1": -1.34, "O2": -1.35, "O3": -1.3, "O4": -1.35}, "mean_basin_volumes_Å3": {"Ba": 22.0, "Nb": 12.3, "O": 12.6}}, "structure": {"cell": {"a": 5.786, "c": 8.23}, "sites": [["Ba", "2e", 0, 0.5, 0.5], ["Ba", "2f", 0, 0.5, 0], ["Nb", "2g", 0, 0, 0.2488], ["Nb", "2h", 0.5, 0.5, 0.2469], ["O", "1a", 0, 0, 0], ["O", "1b", 0, 0, 0.5], ["O", "1c", 0.5, 0.5, 0], ["O", "8r", 0.2504, 0.2504, 0.2504]], "relaxed_in": "r²SCAN", "starting_structure": "a calculated one from the Open Quantum Materials Database"}, "ground_state": {"method": "r²SCAN", "program": "our DFT code", "energy_above_hull_meV_per_atom": 83, "magnetic_order": "none"}, "run_times": {"this_property": ["Our DFT code, r²SCAN single point with Bader charges (19 atoms, 360 k-points): 13 s on 16 vCPUs (AMD EPYC)."]}}